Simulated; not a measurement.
{"material": "amorphous SiO₂/largely crystalline HfO₂ with an oxide layer of 75% Nb and 25% Te", "family": "dipole layers between amorphous silica and largely crystalline hafnia", "design": {"dopant": "Te", "codopant": "Nb", "share": 75}, "added_cations_1e14_per_cm2": {"Nb": 5.44, "Te": 1.81}, "method": "Learned potentials made this structure. NEP89 quenched the two films, and PET-MAD relaxed them, and then, with every mass set to 25 u, melted the middle of the stack at 5000 K, held it at 3200 K for 4.5 ps, cooled it to 1400 K in 9 ps and then to 100 K, and relaxed it. r²SCAN at 500 eV (PAW, Γ point, dipole correction) then relaxed it for up to 12 steps, towards 0.12 eV/Å. Atoms tagged 0 stayed where the potentials put them, and those tagged 2 moved as one body. The undoped stacks' and crystalline oxides' values were calculated beforehand in the DFT code, with the same PAW files. A threshold shift is the vacuum step of a blank, which is the same stack with a layer of HfO₂, less this stack's.", "check_against_measurements": "This method missed its check: for six elements, differences between mean shifts were 0.32 V off, where 0.25 was allowed and predicting no change gives 0.44. That supports a large change's direction, and not its size. The other quantities are unchecked. No measured shift was compared for Nb. No measured shift was compared for Te.", "limits": "There is no silicon channel, gate metal or fixed charge, and the layer was put at the interface by hand. The potentials have no explicit long-range electrostatics. PET-MAD's energies favour large dipoles more than r²SCAN's do, so it probably exaggerates differences between layers. The slab's free faces can set its gap. The melt's height is fixed by an assumed volume for each oxide, which the added thickness mostly repeats.", "note": "This is one small glass. Its step scatters from glass to glass by 0.6 to 1.2 V, depending on the layer, so only the mean of many is a prediction. A state's shares are as the DFT code divides it among the atoms, and another division would give other shares.", "zero_of_the_shifts": "The blank only adds HfO₂ to HfO₂, which should shift nothing, yet its vacuum step lies 0.26 ± 0.05 V from that of the stack with no layer, for an unknown cause. So the zero of these shifts is unsure by about that much, and those from the blank were mostly more negative than the measured ones.", "threshold_shift_of_all_cells_V": {"mean": -0.487, "standard_error": 0.064, "cells": 126, "mean_from_the_stack_with_no_layer": -0.21}, "r2SCAN": {"vacuum_step_hafnia_less_silica_eV": -0.934, "slab_gap_eV": 3.025, "highest_filled_state_shares": {"Si": 0.0, "O": 0.94, "Hf": 0.06, "Nb": 0.0, "Te": 0.0}, "lowest_empty_state_shares": {"Si": 0.01, "O": 0.3, "Hf": 0.03, "Nb": 0.66, "Te": 0.0}, "threshold_shift_V": -0.575, "largest_force_left_eV_per_angstrom": 0.214, "dopants": {"Nb": {"effective_coordination_number": 5.05, "oxygen_bond_angstrom": 1.954, "share_of_its_oxygens_on_Si": 0.1, "share_of_its_oxygens_on_Hf": 0.76}, "Te": {"effective_coordination_number": 2.94, "oxygen_bond_angstrom": 1.871, "share_of_its_oxygens_on_Si": 0.5, "share_of_its_oxygens_on_Hf": 0.33}}, "Si_O_Si_bridges": 44, "oxygens_on_one_Si": 8, "O_O_bonds": 0}, "structure_from_the_learned_potentials": {"cell_angstrom": [10.5, 10.5, 30.0], "elements": "Si O O O O O O Si O Si O O Si O Si Si O O O O O O O Si O Si Si Si O Si O O Si O Si O O O Si Si O O O O O O Si Si O O O O O O Si Si O O O O O Si Si O O O O Si O Si O Si O Hf Hf O Hf Hf Hf O O Hf Hf O O Hf Hf O Hf O O O O O O O Hf O Hf Hf O O O Hf O O O O O O Hf O O Hf O O O Hf O O O Hf O O O Hf O Hf O O O O O O O Hf Hf O Hf Hf O O O O O O O O O O O Nb O O Nb O Te O O O O O Nb O O Nb Te O O Nb Nb", "tags": "000101010101000101100110101010011100000101101001111000110010110010111110122221212221221211212122211112212211221111111222222112211121212112212111111111111111111111111111111", "positions_angstrom": [[4.192, 7.309, 6.334], [10.113, 2.678, 7.01], [5.676, 0.878, 5.212], [3.705, 4.721, 12.021], [7.445, 2.252, 6.717], [0.364, 8.957, 12.713], [2.158, 2.069, 6.488], [4.755, 9.399, 11.605], [2.629, 6.923, 6.106], [0.155, 4.865, 12.241], [1.363, 6.406, 8.434], [9.046, 4.98, 12.361], [7.486, 5.762, 8.668], [6.693, 7.176, 8.555], [5.198, 10.013, 6.031], [8.434, 0.292, 9.845], [8.448, 8.192, 6.467], [4.962, 6.065, 10.131], [8.901, 7.561, 11.524], [10.499, 6.681, 6.066], [5.989, 3.708, 5.344], [0.732, 5.504, 13.644], [0.528, 8.15, 10.16], [3.377, 1.341, 7.284], [9.459, 10.14, 10.928], [1.363, 6.176, 6.806], [0.508, 1.769, 12.188], [5.959, 2.256, 6.094], [3.182, 2.63, 10.768], [1.162, 3.162, 7.17], [6.44, 9.789, 7.052], [6.967, 6.448, 12.78], [1.289, 6.734, 10.002], [6.84, 1.17, 13.257], [8.837, 1.728, 7.314], [5.156, 6.067, 5.974], [8.263, 9.516, 8.87], [6.666, 4.734, 7.714], [5.213, 7.354, 9.172], [5.892, 7.528, 13.357], [4.788, 8.552, 5.427], [3.673, 3.031, 18.642], [2.685, 6.887, 10.791], [4.737, 2.256, 7.194], [7.183, 0.786, 10.691], [1.644, 3.34, 8.725], [6.424, 5.077, 6.12], [6.19, 1.363, 11.79], [4.842, 0.499, 11.523], [0.713, 3.367, 12.273], [1.167, 5.644, 16.378], [8.926, 6.031, 7.984], [8.643, 1.626, 8.922], [3.774, 10.405, 6.7], [4.112, 3.179, 11.939], [8.123, 6.138, 11.695], [4.245, 7.67, 7.931], [7.83, 5.786, 5.619], [4.945, 8.636, 10.188], [1.404, 4.589, 6.483], [8.963, 1.475, 18.117], [10.054, 8.685, 11.33], [8.938, 6.659, 6.474], [8.978, 0.225, 6.702], [9.482, 1.585, 12.773], [2.813, 1.052, 8.781], [7.685, 5.496, 10.255], [2.085, 2.128, 9.745], [0.857, 1.475, 10.609], [3.972, 6.163, 11.432], [6.01, 8.951, 12.55], [8.029, 9.513, 7.26], [7.49, 4.257, 21.149], [9.512, 1.508, 24.362], [4.264, 9.341, 23.261], [0.766, 7.902, 24.785], [6.013, 1.506, 24.362], [7.425, 1.149, 17.058], [9.512, 6.757, 24.361], [4.275, 9.598, 21.172], [2.514, 8.224, 22.968], [7.762, 9.344, 23.264], [2.514, 6.754, 24.358], [4.392, 3.877, 21.187], [0.76, 5.461, 24.727], [0.763, 4.09, 23.259], [9.459, 5.018, 20.525], [7.758, 5.464, 24.734], [2.414, 10.133, 20.417], [0.603, 9.484, 21.18], [7.764, 2.656, 24.788], [9.649, 3.169, 19.931], [6.014, 2.976, 22.973], [2.199, 7.866, 14.678], [7.764, 7.905, 24.788], [4.262, 7.902, 24.787], [7.762, 4.093, 23.262], [6.634, 4.979, 16.631], [9.454, 8.392, 20.32], [6.12, 2.976, 20.157], [7.834, 9.397, 21.104], [2.513, 2.974, 22.967], [4.261, 2.653, 24.786], [6.1, 10.356, 20.599], [7.758, 0.214, 24.737], [9.501, 0.254, 22.777], [7.462, 1.478, 20.49], [5.909, 10.25, 18.584], [0.766, 2.652, 24.786], [2.509, 0.25, 22.776], [2.544, 3.348, 20.344], [0.16, 6.751, 20.537], [2.411, 8.262, 19.752], [2.818, 1.989, 14.906], [1.192, 3.094, 15.215], [10.195, 9.892, 15.577], [5.686, 2.896, 11.594], [0.764, 9.34, 23.26], [9.512, 8.228, 22.973], [6.008, 0.253, 22.776], [0.76, 0.211, 24.729], [4.263, 4.091, 23.26], [2.51, 5.5, 22.775], [8.798, 5.266, 18.609], [8.948, 7.166, 16.202], [6.013, 6.754, 24.361], [6.007, 5.503, 22.775], [2.288, 6.598, 20.715], [7.758, 6.81, 20.74], [2.571, 5.178, 19.467], [4.264, 0.211, 24.732], [3.789, 8.517, 16.896], [6.014, 8.227, 22.973], [6.3, 7.405, 17.868], [9.501, 5.504, 22.776], [5.776, 8.908, 16.685], [9.657, 1.295, 19.948], [9.513, 2.978, 22.973], [2.513, 1.504, 24.359], [4.849, 4.365, 17.369], [4.263, 5.46, 24.731], [0.909, 4.315, 21.208], [4.498, 6.835, 20.925], [10.026, 9.85, 18.876], [1.392, 1.558, 20.236], [4.484, 6.97, 12.734], [4.051, 2.687, 16.314], [2.776, 10.496, 15.047], [5.351, 0.489, 16.398], [1.493, 0.974, 13.187], [3.714, 5.82, 16.743], [4.446, 1.239, 18.016], [0.975, 8.074, 17.288], [3.821, 2.564, 13.384], [6.092, 5.986, 20.804], [3.016, 0.241, 18.49], [0.117, 4.646, 15.296], [8.3, 1.71, 15.324], [0.54, 5.568, 10.847], [6.188, 2.53, 18.109], [5.825, 4.915, 19.225], [5.914, 7.879, 14.915], [7.804, 6.31, 17.437], [7.749, 9.702, 16.62], [4.789, 1.434, 20.155], [1.981, 9.48, 13.68], [8.504, 0.436, 13.98], [8.731, 7.853, 18.551], [3.275, 9.256, 12.356], [2.503, 7.29, 16.47], [9.76, 8.9, 17.086]]}, "structure_after_r2SCAN": {"cell_angstrom": [10.5, 10.5, 30.0], "elements": "Si O O O O O O Si O Si O O Si O Si Si O O O O O O O Si O Si Si Si O Si O O Si O Si O O O Si Si O O O O O O Si Si O O O O O O Si Si O O O O O Si Si O O O O Si O Si O Si O Hf Hf O Hf Hf Hf O O Hf Hf O O Hf Hf O Hf O O O O O O O Hf O Hf Hf O O O Hf O O O O O O Hf O O Hf O O O Hf O O O Hf O O O Hf O Hf O O O O O O O Hf Hf O Hf Hf O O O O O O O O O O O Nb O O Nb O Te O O O O O Nb O O Nb Te O O Nb Nb", "tags": "000101010101000101100110101010011100000101101001111000110010110010111110122221212221221211212122211112212211221111111222222112211121212112212111111111111111111111111111111", "positions_angstrom": [[4.192, 7.309, 6.334], [10.113, 2.678, 7.01], [5.676, 0.878, 5.212], [3.634, 4.764, 11.96], [7.445, 2.252, 6.717], [0.398, 8.87, 12.611], [2.158, 2.069, 6.488], [4.636, 9.396, 11.629], [2.629, 6.923, 6.106], [0.21, 4.884, 12.25], [1.363, 6.406, 8.434], [9.1, 5.0, 12.362], [7.486, 5.762, 8.668], [6.693, 7.176, 8.555], [5.198, 10.013, 6.031], [8.409, 0.293, 9.835], [8.448, 8.192, 6.467], [4.949, 6.043, 10.092], [8.895, 7.551, 11.42], [10.499, 6.681, 6.066], [5.989, 3.708, 5.344], [0.803, 5.458, 13.668], [0.494, 8.193, 10.047], [3.377, 1.341, 7.284], [9.399, 10.142, 10.952], [1.363, 6.176, 6.806], [0.531, 1.792, 12.15], [5.959, 2.256, 6.094], [3.137, 2.655, 10.736], [1.162, 3.162, 7.17], [6.44, 9.789, 7.052], [6.968, 6.434, 12.643], [1.29, 6.789, 9.985], [6.784, 1.334, 13.116], [8.837, 1.728, 7.314], [5.156, 6.067, 5.974], [8.263, 9.516, 8.87], [6.666, 4.734, 7.714], [5.213, 7.354, 9.172], [5.937, 7.526, 13.242], [4.788, 8.552, 5.427], [4.002, 2.915, 18.361], [2.696, 6.967, 10.739], [4.737, 2.256, 7.194], [7.112, 0.756, 10.616], [1.644, 3.34, 8.725], [6.424, 5.077, 6.12], [6.081, 1.402, 11.634], [4.765, 0.5, 11.455], [0.769, 3.386, 12.213], [1.552, 5.406, 16.326], [8.926, 6.031, 7.984], [8.643, 1.626, 8.922], [3.774, 10.405, 6.7], [4.093, 3.243, 11.847], [8.172, 6.115, 11.636], [4.245, 7.67, 7.931], [7.83, 5.786, 5.619], [4.928, 8.616, 10.206], [1.404, 4.589, 6.483], [9.308, 1.33, 17.952], [10.05, 8.679, 11.265], [8.938, 6.659, 6.474], [8.978, 0.225, 6.702], [9.445, 1.701, 12.596], [2.813, 1.052, 8.781], [7.719, 5.428, 10.226], [2.063, 2.117, 9.727], [0.847, 1.448, 10.577], [3.954, 6.202, 11.384], [5.965, 9.001, 12.537], [8.029, 9.513, 7.26], [7.723, 4.152, 20.839], [9.764, 1.405, 24.051], [4.516, 9.238, 22.95], [1.017, 7.8, 24.474], [6.265, 1.403, 24.051], [7.764, 0.922, 16.939], [9.764, 6.654, 24.05], [4.536, 9.465, 20.865], [2.766, 8.122, 22.657], [8.014, 9.241, 22.953], [2.765, 6.651, 24.047], [4.637, 3.768, 20.877], [1.011, 5.359, 24.416], [1.015, 3.988, 22.948], [9.722, 4.862, 20.223], [8.01, 5.361, 24.423], [2.695, 9.992, 20.099], [0.816, 9.442, 20.855], [8.016, 2.554, 24.477], [9.881, 2.953, 19.871], [6.265, 2.874, 22.661], [2.467, 7.726, 14.628], [8.016, 7.803, 24.477], [4.514, 7.8, 24.476], [8.013, 3.991, 22.951], [6.975, 4.779, 16.314], [9.733, 8.23, 20.044], [6.359, 2.837, 19.877], [8.12, 9.286, 20.785], [2.765, 2.871, 22.656], [4.513, 2.55, 24.475], [6.365, 10.239, 20.336], [8.01, 0.112, 24.425], [9.753, 0.152, 22.466], [7.678, 1.354, 20.251], [6.286, 10.118, 18.324], [1.017, 2.55, 24.475], [2.76, 0.147, 22.465], [2.82, 3.234, 19.999], [0.432, 6.611, 20.29], [2.637, 8.122, 19.504], [2.87, 1.914, 14.748], [1.263, 2.993, 15.18], [10.824, 9.452, 15.249], [5.636, 2.941, 11.397], [1.015, 9.238, 22.949], [9.763, 8.126, 22.662], [6.26, 0.151, 22.465], [1.011, 0.109, 24.418], [4.515, 3.989, 22.948], [2.761, 5.397, 22.464], [9.125, 4.983, 18.294], [9.259, 6.897, 15.902], [6.265, 6.652, 24.05], [6.259, 5.4, 22.464], [2.536, 6.426, 20.428], [8.048, 6.672, 20.434], [2.829, 5.067, 19.117], [4.515, 0.109, 24.421], [4.137, 8.274, 16.866], [6.266, 8.125, 22.662], [6.689, 7.209, 17.689], [9.752, 5.401, 22.464], [6.075, 8.74, 16.55], [9.982, 1.094, 19.796], [9.764, 2.876, 22.662], [2.765, 1.402, 24.048], [5.181, 4.17, 17.035], [4.514, 5.358, 24.42], [1.206, 4.222, 20.881], [4.767, 6.684, 20.578], [10.304, 9.645, 18.553], [1.669, 1.428, 19.912], [4.51, 6.974, 12.68], [4.3, 2.449, 16.071], [2.914, 10.463, 14.988], [5.701, 0.283, 16.143], [1.439, 0.971, 13.192], [4.1, 5.603, 16.339], [4.738, 1.1, 17.696], [1.252, 7.8, 17.119], [3.887, 2.585, 13.279], [6.366, 5.858, 20.464], [3.324, 0.09, 18.189], [0.284, 4.596, 15.334], [8.449, 1.588, 15.158], [0.573, 5.639, 10.877], [6.482, 2.346, 17.839], [6.099, 4.754, 18.894], [6.116, 7.764, 14.806], [8.113, 6.072, 17.153], [8.156, 9.492, 16.426], [5.042, 1.288, 19.857], [1.854, 9.388, 13.844], [8.403, 0.519, 13.649], [9.155, 7.56, 18.264], [3.202, 9.254, 12.395], [2.847, 7.083, 16.34], [10.085, 8.649, 16.853]]}, "run_times": ["melt and quench of 2 cells with the learned potential PET-MAD, 64 runs (171 atoms): 3,088 to 7,959 s each on 4 vCPUs (AMD EPYC, Intel Xeon).", "r²SCAN relaxation, 128 runs (171 atoms): 127 to 1,144 s each on 16 vCPUs (AMD EPYC, Intel Xeon).", "HSE06 single point, 4 runs (171 atoms): 452 to 833 s each on 16 vCPUs (AMD EPYC, Intel Xeon)."]}